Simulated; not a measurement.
{"formula": "DyBO3", "space_group": "P-1", "property": "electronic permittivity and Born charges", "method": {"name": "HSE06 perturbation theory, with the ions held, on the structure from r²SCAN", "program": "our DFT code", "known_error": "In our tests of HSE06 on 19 crystals without moments, the electronic permittivity was typically 2% from the measured one, and at worst 35% too low, but no tested crystal had 4f in the core."}, "notes": ["The indices and the reflectance, at normal incidence, hold well below the gap and above the vibrations, and the polarisability is by Clausius and Mossotti's relation. A single permittivity is a mean over directions, and the single index and the reflectance follow from the mean electronic permittivity. The principal indices are listed lowest first, and the birefringence is their spread.", "Tensors have x along a and y in the plane of a and b, and a Born tensor is that of the atom at its site's listed position, with a row for each direction of the field. An element's sites are numbered in the structure's order.", "The structure's stability wasn't tested in HSE06.", "The remaining notes are on the crystal's structure and ground state.", "The measured crystal that matches it was made under high pressure, and may be only metastable at normal pressure.", "A real form can lie above another if it is made at high pressure or temperature. DFT can also misrank two forms, as r²SCAN puts rutile above anatase, and hcp Co above bcc.", "Dy is calculated as trivalent, with its 4f electrons held in the core, so their moment and levels are left out. Its PAW file is pslibrary's, regenerated with an added f projector that was set by agreement with VASP.", "The gap in r²SCAN is usually too narrow, but the 4f levels that are left out, above all Pr's and Tb's, can really lie inside a wide gap, and make the real one narrower still."], "caution": "The crystal's structure or ground state is in some doubt; see the notes after the results.", "values": {"electronic_permittivity": 3.26, "refractive_index": 1.81, "principal_refractive_indices": [1.739, 1.822, 1.852], "birefringence": 0.113, "reflectance_below_the_gap": 0.082, "electronic_polarisability_Å3_per_formula_unit": 5.66, "electronic_permittivity_tensor": [[3.34, -0.1, -0.14], [-0.1, 3.24, -0.1], [-0.14, -0.1, 3.2]], "born_charges_e": [{"site": "Dy1", "mean": 3.85, "tensor": [[3.87, -0.14, -0.14], [-0.18, 4.0, -0.04], [-0.05, -0.01, 3.69]]}, {"site": "Dy2", "mean": 3.85, "tensor": [[3.93, 0.1, -0.13], [0.16, 3.72, -0.17], [-0.17, -0.22, 3.92]]}, {"site": "B1", "mean": 2.25, "tensor": [[2.49, -0.55, -0.8], [-0.51, 2.66, -0.41], [-0.83, -0.42, 1.6]]}, {"site": "B2", "mean": 2.21, "tensor": [[2.44, -0.72, -0.65], [-0.75, 1.58, -0.46], [-0.7, -0.48, 2.61]]}, {"site": "O1", "mean": -2.02, "tensor": [[-1.95, 0.37, -0.03], [0.4, -3.04, -0.08], [-0.03, -0.07, -1.08]]}, {"site": "O2", "mean": -2.04, "tensor": [[-1.93, 0.13, 0.39], [0.09, -2.13, 0.49], [0.44, 0.49, -2.06]]}, {"site": "O3", "mean": -2.05, "tensor": [[-2.63, 0.16, 0.44], [0.14, -1.59, 0.11], [0.32, 0.04, -1.93]]}, {"site": "O4", "mean": -2.04, "tensor": [[-2.04, 0.28, 0.16], [0.24, -1.98, 0.26], [0.16, 0.31, -2.08]]}, {"site": "O5", "mean": -2.02, "tensor": [[-2.37, 0.43, 0.21], [0.49, -2.0, -0.05], [0.29, -0.08, -1.68]]}, {"site": "O6", "mean": -2.01, "tensor": [[-1.81, -0.06, 0.55], [-0.06, -1.23, 0.35], [0.58, 0.43, -2.98]]}]}, "structure": {"cell": {"a": 6.109, "b": 6.35, "c": 6.354, "alpha": 92.3, "beta": 107.82, "gamma": 108.03}, "sites": [["Dy", "2i", 0.0542, 0.3435, 0.2712], ["Dy", "2i", 0.4396, 0.2209, 0.8189], ["B", "2i", 0.0225, 0.7863, 0.2386], ["B", "2i", 0.4853, 0.2675, 0.2793], ["O", "2i", 0.0355, 0.0243, 0.774], ["O", "2i", 0.0906, 0.3688, 0.6451], ["O", "2i", 0.1528, 0.7174, 0.1246], ["O", "2i", 0.3697, 0.385, 0.1274], ["O", "2i", 0.3815, 0.8392, 0.7958], ["O", "2i", 0.4451, 0.261, 0.4762]], "relaxed_in": "r²SCAN", "starting_structure": "a measured one from the Crystallography Open Database"}, "ground_state": {"method": "r²SCAN", "program": "our DFT code", "energy_above_hull_meV_per_atom": 23, "magnetic_order_without_4f_moments": "none"}, "notes_on_the_results": {"notes": ["The remaining notes are on the crystal's structure and ground state.", "The crystal lies 23 meV per atom above another structure of this formula, one built by analogy with a form of ErBO₃, in space group C2/c."]}, "run_times": {"this_property": ["Our DFT code, HSE06 single point (20 atoms, 12 k-points): 49 s on 16 vCPUs (AMD EPYC).", "Our DFT code, HSE06 DFPT permittivity and Born charges with their ground state (20 atoms, 12 k-points): 3.5 min on 16 vCPUs (AMD EPYC).", "Together these used 69 vCPU-minutes."]}}